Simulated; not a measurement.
{"formula": "LaSiBO5", "space_group": "P3_1", "property": "Pockels effect", "method": {"name": "r²SCAN perturbation theory for χ⁽²⁾, the Raman tensors, the Born charges and the vibrations at Γ, in a clamped cell at 0 K and at low optical frequency", "program": "The DFT code, with our own scripts for combining those by Veithen, Gonze and Ghosez's formula", "known_error": "In our tests on ten bulk crystals with gaps over 1.5 eV in r²SCAN, a main entry was typically 16% from the measured one and 0.6 to 1.3 times it, but three or four times off against films of AlN and GaN, and other entries were rougher."}, "notes": ["r is in Voigt's notation, with x along a and z along c. Symmetry gives the entries that aren't listed, and all change sign in the inverted crystal.", "Each largest value is over all polarisations of the light and directions of the field. The field's sense, which isn't given, is the one that makes r positive, and its parts' signs follow that.", "A field E changes the refractive index n by −n³rE/2.", "The remaining notes are on the crystal's structure and ground state.", "The gap in r²SCAN is typically 20 to 30% too narrow, by our tests."], "caution": "The crystal's structure or ground state is in some doubt; see the notes after the results.", "values": {"largest_r_pm_per_V": 0.72, "largest_n3r_pm_per_V": 4.27, "largest_n3r_over_the_permittivity_along_the_field_pm_per_V": 0.4, "of_the_largest_r": {"light_polarised": "at θ = 63° from z and φ = −8° from x", "field": "at θ = 73° from z and φ = 156° from x", "electrons_part_pm_per_V": 0.3, "ions_part_pm_per_V": 0.42, "clamped_permittivity_along_the_field": 10.6, "vibrations_that_give_most": [{"frequency_cm-1": 112, "part_pm_per_V": 0.12, "kinetic_energy": "68% on La and 28% on O"}]}, "r_pm_per_V": {"r33": 0.61, "r11": -0.44, "r22": -0.37, "r51": -0.28, "r13": 0.11, "r41": -0.08}, "electrons_parts_pm_per_V": {"r33": 0.23, "r11": -0.28, "r22": -0.12, "r51": -0.13, "r13": -0.13, "r41": 0.0}, "ions_parts_pm_per_V": {"r33": 0.37, "r11": -0.16, "r22": -0.25, "r51": -0.15, "r13": 0.25, "r41": -0.08}, "refractive_indices_for_light_polarised": {"across c": 1.803, "along c": 1.818}}, "structure": {"cell": {"a": 6.89, "c": 6.738}, "sites": [["La", "3a", -0.0008, 0.4093, 0], ["Si", "3a", -0.002, 0.4135, 0.5016], ["B", "3a", 0.1011, 0.1133, 0.3123], ["O", "3a", -0.0513, 0.9476, 0.4518], ["O", "3a", 0.1348, 0.6068, 0.6611], ["O", "3a", 0.1532, 0.3465, 0.361], ["O", "3a", 0.3324, 0.1414, 0.3137], ["O", "3a", 0.5458, 0.3987, 0.6716]], "relaxed_in": "r²SCAN", "starting_structure": "a measured one from the Crystallography Open Database"}, "ground_state": {"method": "r²SCAN", "program": "dft", "energy_above_hull_meV_per_atom": 0, "magnetic_order": "none"}, "notes_on_the_results": {"notes": ["The electrons' response keeps r²SCAN's own gap, which is about 5.2 eV on its k-mesh, though a mesh can miss the band edges. The cell is clamped, as above its acoustic resonances, so the part that a piezoelectric strain adds is left out.", "The product n³r is largest for about the same light and field as r.", "The ratio of n³r to the clamped permittivity along the field is largest for about the same light and field as r.", "The remaining notes are on the crystal's structure and ground state.", "The crystal's relaxation moved far from the starting structure."]}, "run_times": {"this_property": ["r²SCAN DFPT Raman tensors and χ⁽²⁾ with their ground state (24 atoms, 3×3×3 k-mesh, further k-points of its own for the field's response): 59 s on 16 vCPUs (AMD EPYC).", "r²SCAN DFPT Γ-point phonons, permittivity and Born charges with their ground state (24 atoms, 4×4×4 k-mesh, further k-points of its own for the field's response): 64 s on 16 vCPUs (AMD EPYC).", "Together these used 33 vCPU-minutes."]}}